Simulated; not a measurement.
{"formula": "Sr4Cr3O10", "space_group": "I4/mmm", "property": "vacancy", "of": {"defect": "Sr vacancy", "charge": 0}, "method": {"name": "r²SCAN+U (U = 1 eV on Cr) supercell, relaxed in a fixed cell", "program": "dft", "known_error": ""}, "notes": ["Only the neutral defect was calculated, though in a crystal with a gap a charged one may cost less.", "An element's sites are numbered in the order in which the structure lists them.", "The remaining notes are on the crystal's structure and ground state.", "r²SCAN+U can choose the wrong magnetic order, or give one to a crystal that really has none."], "caution": "Some of these results are doubtful; see the notes after them.", "structure": {"cell": {"a": 3.858, "c": 27.245}, "sites": [["Sr", "4e", 0, 0, 0.2998], ["Sr", "4e", 0, 0, 0.4324], ["Cr", "2a", 0, 0, 0], ["Cr", "4e", 0, 0, 0.1383], ["O", "4c", 0, 0.5, 0], ["O", "4e", 0, 0, 0.0685], ["O", "4e", 0, 0, 0.2074], ["O", "8g", 0, 0.5, 0.1374]], "relaxed_in": "r²SCAN+U (U = 1 eV on Cr)", "starting_structure": "a calculated one from the Open Quantum Materials Database"}, "values": {"formation_energy_with_its_atom_put_in_its_element_eV": null, "element_as": null, "change_of_net_moment_muB": null}, "ground_state": {"method": "r²SCAN+U", "program": "dft", "energy_above_hull_meV_per_atom": 20, "magnetic_order": "antiferromagnetic"}, "notes_on_the_results": {"notes": ["Another defect let the crystal relax to a form that is 8 meV per atom lower, so the crystal is unstable at 0 K.", "Its energy isn't settled. It changes how the orbitals are filled over 5.3 Å away, so the supercell has left the crystal's state. In a supercell of 136 atoms that repeats every 10.9 Å, the calculation gave 7.27 eV for the vacancy on Sr1, against fcc Sr (space group Fm-3m, ferromagnetic in r²SCAN, unlike the real metal; the moments lower that metal by about 8 meV per Sr atom). The vacancy is set against the supercell relaxed without it, which lies 0.11 eV under the undistorted crystal. The cell's net moment changed by 2.00 μB. A lone vacancy's energy in this crystal may be very different, so nothing here counts as a value. A learned potential (PET-OMat) gave DFT its first guess. Two further starting structures for DFT, on one of the sites, had a new bond between two of the vacancy's anions. Those gave no clearly lower form.", "The remaining notes are on the crystal's structure and ground state.", "In our tests on oxides of tetravalent or pentavalent Cr, so narrow a gap in r²SCAN with a U was typically a quarter of HSE06's. So it may be several times too narrow, though the only one that we could set against measurement was too wide."]}, "run_times": {"this_property": ["The learned potential PET-OMat, relaxations of a supercell with a vacancy (135 atoms, 2 defect positions): 2.9 min on 16 vCPUs (AMD EPYC).", "r²SCAN+U relaxation in a fixed cell, 12 runs (12 k-points, spin-polarised): from 12 min (135 atoms, 9 steps) to 29 min (135 atoms, 27 steps) on 16 vCPUs (AMD EPYC), summing to 3.9 h.", "r²SCAN+U single point, 4 runs (spin-polarised): from 17 s (34 atoms, 48 k-points) to 12 min (136 atoms, 30 k-points) on 16 vCPUs (AMD EPYC), summing to 20 min.", "r²SCAN+U relaxation in a fixed cell, with its SCF unconverged (135 atoms, 12 k-points, spin-polarised): 66 min on 16 vCPUs (AMD EPYC).", "Together these used 87 vCPU-hours.", "Its runs, timed or not, include those on the perfect crystal, but not any shared ones behind its element's energy."]}}